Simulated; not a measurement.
{"formula": "Sr4AsS2Cl", "space_group": "I4/mmm", "property": "relaxed structure and formation energy", "method": {"name": "r²SCAN+rVV10", "program": "dft"}, "notes": ["A learned potential took the relaxation's first steps, and DFT finished it. No distortion of lower symmetry was looked for, except any that an order of spins or orbitals brings, so the crystal may be unstable against one.", "The hull is built from a list of measured and predicted phases of these elements, in the same method. Most of those were relaxed by a learned potential and then loosely by DFT, which in a few left the potential's cell as it was.", "A label such as Sr1 counts that element's sites, in the structure's order.", "Our list of phases has no other structure of this formula, so none was compared.", "The gap in r²SCAN+rVV10 is typically 20 to 30% too narrow, by our tests."], "values": {"formation_energy_eV_per_atom": -2.236, "energy_above_hull_meV_per_atom": 16, "cohesive_energy_eV_per_atom": 4.52, "band_gap_eV": 1.41, "gap_is_direct": false, "least_direct_gap_eV": 1.43, "density_g_per_cm3": 3.82, "volume_Å3_per_atom": 28.55, "magnetic_order": "none", "dimensions_of_bonding": 3, "is_polar": false, "nearest_neighbours_Å": {"Sr–As": 2.98, "Sr–Cl": 3.05, "Sr–S": 3.05}, "neighbours": {"Sr1": "2 As at 3.05 Å, 2 Cl at 3.05 Å and 2 S at 3.07 Å [SrAs₂Cl₂S₂ octahedron]", "Sr2": "1 As at 2.98 Å, 4 S at 3.05 Å and 1 Cl at 3.17 Å [SrAsS₄Cl octahedron]", "As": "6 Sr (2 at 2.98 and 4 at 3.05 Å)", "S": "6 Sr (4 at 3.05 and 2 at 3.07 Å)", "Cl": "6 Sr (4 at 3.05 and 2 at 3.17 Å)"}, "lowest_mixture_of_other_formulas": [{"formula": "SrS", "space_group": "Fm-3m", "share_of_atoms": 0.5, "formation_energy_eV_per_atom": -2.489, "structure_is_from": "the Materials Project"}, {"formula": "Sr2AsCl", "space_group": "I4_1/amd", "share_of_atoms": 0.5, "formation_energy_eV_per_atom": -2.015, "structure_is_from": "our own calculations"}], "energy_above_that_mixture_meV_per_atom": 16}, "structure": {"cell": {"a": 6.095, "c": 12.298}, "sites": [["Sr", "4c", 0, 0.5, 0], ["Sr", "4e", 0, 0, 0.2421], ["As", "2a", 0, 0, 0], ["S", "4d", 0, 0.5, 0.25], ["Cl", "2b", 0, 0, 0.5]], "relaxed_in": "r²SCAN+rVV10", "before_relaxation": {"source": "a calculated one from the Alexandria database", "space_group": "I4/mmm", "cell": {"a": 6.148, "c": 12.442}, "sites": [["Sr", "4c", 0, 0.5, 0], ["Sr", "4e", 0, 0, 0.2407], ["As", "2a", 0, 0, 0], ["S", "4d", 0, 0.5, 0.25], ["Cl", "2b", 0, 0, 0.5]]}}, "notes_on_the_results": {"notes": ["Through its 2 As, 2 S and 2 Cl, Sr1 shares edges with 12 Sr, and corners with 6 Sr (Sr–Cl/As/S–Sr 180°). Through its 1 As, 4 S and 1 Cl, Sr2 shares edges with 12 Sr, and corners with 6 Sr (Sr–As/S/Cl–Sr 176 to 180°).", "The formation energy is relative to fcc Sr (ferromagnetic in r²SCAN+rVV10, unlike the real metal; the moments lower that metal by about 8 meV per Sr atom), grey As, orthorhombic S₈ and Cl₂ molecules.", "No moments survive from a start with parallel spins.", "The band gap is indirect, from the zone-boundary point k = (0, 0, 1) to Γ. The least direct gap lies at the zone-boundary point k = (0, 0, 1). Here k is in the reciprocal axes of the conventional cell."], "on_the_method": {"known_error": "On compounds with a large volume per atom in our tests, it missed measured formation enthalpies by 0.06 eV per atom and volumes by 1.7% on average. Its competing phases and elements may have used any of our builds. Put on one zero, their energies agreed within 0.13 meV per atom in nine of ten, but about one magnetic run in fifty ended in another state."}}, "run_times": {"relaxation_and_ground_state": ["The learned potential PET-MAD, first guess at the structure, which DFT may not use (8 atoms): 12 s on 4 vCPUs (AMD EPYC).", "r²SCAN+rVV10 single point, 2 runs (8 atoms): 8 s (200 k-points) and 11 s (36 k-points, spin-polarised) on 4 vCPUs (Intel Xeon).", "r²SCAN+rVV10 relaxation (8 atoms, 36 k-points, 5 steps): 12 s on 4 vCPUs (Intel Xeon).", "r²SCAN+rVV10 single point with band energies, 2 runs (8 atoms, 36 k-points): 7 s (bands at 19 k-points) and 10 s (bands at 49 k-points) on 4 vCPUs (Intel Xeon).", "Together these used 4.0 vCPU-minutes."]}}